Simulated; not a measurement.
{"formula": "Sr4SeS3", "space_group": "C2/m", "property": "point defect", "of": {"defect": "interstitial Sr"}, "method": {"name": "r²SCAN+rVV10 supercell at one k-point, searched from several starting structures in PBEsol, corrected for its size, and set against HSE06's band edges", "program": "VASP 6.6.1, with our DFT code for the band edges and the permittivity, and pydefect 0.10.1 for the correction"}, "notes": ["Charges from +2 to 0 were calculated, in a supercell of 48 atoms whose images lie 11.4 Å apart. There, at one mean-value k-point, away from Γ, VASP relaxed seven defect structures with PBEsol, and then, with r²SCAN+rVV10, the best at each charge that the defect held. A relaxation stops, often at its first step in the second functional, once it is predicted to gain under 4 meV more in the first or 8 meV in the second, and that gain is counted. One that runs out of steps may have up to 50 meV left. The size correction (after Kumagai and Oba) uses a static permittivity of 10.3.", "Only its likeliest places were calculated, so a lower one may have been missed. Only the nearest neighbours are listed, so longer bonds may be left out. HSE06 often makes so wide a gap too narrow, by a few tenths of an eV or, in the widest, by over 2 eV, so levels may lie further from one edge or both than is given, and one just inside the true gap may be missed. The edges' error also passes into the formation energies of charged states, and of those with a shallow or localised carrier.", "The remaining notes are on the crystal's structure and ground state.", "The gap in r²SCAN+rVV10 is typically 20 to 30% too narrow, by our tests."], "caution": "Some of these results are doubtful; see the notes after them.", "structure": {"cell": {"a": 14.241, "b": 4.293, "c": 7.44, "beta": 100.04}, "sites": [["Sr", "4i", 0.1255, 0, 0.3804], ["Sr", "4i", 0.3714, 0, 0.129], ["Se", "2a", 0, 0, 0], ["S", "2d", 0, 0.5, 0.5], ["S", "4i", 0.2514, 0, 0.7491]], "relaxed_in": "r²SCAN+rVV10", "starting_structure": "a calculated one from the Materials Project"}, "values": {"host_band_gap_eV": 3.27, "stable_charges": [2, 1, 0], "further_charges_may_be_stable": true, "transition_levels": [{"charges": "+2/+1", "above_valence_band_eV": 3.15, "below_conduction_band_eV": 0.12}, {"charges": "+1/0", "above_valence_band_eV": null, "below_conduction_band_eV": null}], "formation_energy_with_fermi_level_at_valence_band_top_eV": {"+2": -1.22, "+1": 1.94, "0": null}, "formation_energy_with_fermi_level_in_mid_gap_eV": 2.06, "growth_for_these_energies": {"favours_the_defect": "most", "chemical_potentials_from_elements_at_0_K_eV": {"Sr": 0.0}, "in_equilibrium_with": ["the phases into which the crystal would decompose, in its place", "elemental Sr"]}, "opposite_growth": {"chemical_potentials_from_elements_at_0_K_eV": {"Sr": -4.78}, "in_equilibrium_with": ["the phases into which the crystal would decompose, in its place", "elemental Se", "solid SrSe from the Materials Project"], "adds_to_formation_energy_eV": 4.78}, "unpaired_electrons": {"+2": 0, "+1": 1}}, "ground_state": {"method": "r²SCAN+rVV10", "program": "our DFT code", "energy_above_hull_meV_per_atom": 5, "magnetic_order": "none"}, "notes_on_the_results": {"notes": ["Aligned by the mean electrostatic potential, HSE06's valence-band top lies 0.37 eV below r²SCAN+rVV10's, and its conduction-band bottom 0.21 eV above r²SCAN+rVV10's, whose gap is 2.70 eV with the supercell's settings. Unless it is said below, a deep level stays put while those edges move, so its depth changes by that edge's shift.", "The level (+1/0) isn't given: a further electron may well be held like the one before it, but this method can't show how deeply. It isn't known whether the defect can turn negative. At a charge of +1 the electron has a wide orbital made of the band's own states, so that electron's energy is counted from the conduction-band bottom, and moves with it from r²SCAN to HSE06.", "At a charge of +2, it has 2 S at 2.67 Å, 2 Se at 2.77 Å and 4 Sr at 3.08 to 3.17 Å. At a charge of +1, with one unpaired electron and 36% of the atoms' spin on five Sr, it has 3 S at 2.69 Å, 1 Se at 2.78 Å and 4 Sr at 3.01 to 3.10 Å.", "These energies put the crystal 5 meV per atom above its competing phases of other formulas, which is within the functional's error, so it is taken as level with them, which narrows the chemical potentials' range or fixes them.", "These further numbers aren't settled. By r²SCAN+rVV10's own states, at +2, +1 and 0, (+1/0) lies 0.07 eV inside the conduction band. A carrier in a wide orbital is counted from its band edge there, and moves with it from r²SCAN to HSE06. The energy of so spread an electron depends on the cell. At its one k-point, the perfect crystal's lowest empty level lies 0.43 eV above the conduction-band bottom.", "These numbers aren't settled, and are only for information. With the Fermi level at the valence-band top, the formation energy came out at 5.16 eV or less at a charge of 0. A bound isn't a run's energy, but that of the next charge with a weakly bound carrier added.", "With the Fermi level less than 0.61 eV above the valence-band top its energy is below zero, so it would form until it had pushed the Fermi level back."], "on_the_method": {"known_error": "This sort of defect wasn't checked systematically, but donors' levels deeper than 0.1 eV were 0.4 eV from measured ones on average, and anion vacancies' 0.6 eV; formation energies were 0.5 eV off for Schottky and Frenkel pairs, nearly all in halides, and a like calculation of neutral oxygen vacancies was 0.8 eV off."}}, "run_times": {"this_property": ["Our DFT code, r²SCAN single point, 2 runs (8 atoms): 8 s (48 k-points) and 12 s (200 k-points) on 4 vCPUs (AMD EPYC).", "Our DFT code, r²SCAN single point with band energies, 3 runs (8 atoms, 48 k-points): from 8 s (bands at 15 k-points) to 19 s (bands at 97 k-points) on 4 vCPUs (AMD EPYC), summing to 37 s.", "Our DFT code, HSE06 single point (8 atoms, 48 k-points): 23 s on 16 vCPUs (AMD EPYC).", "Our DFT code, r²SCAN single point with band energies (8 atoms, 80 k-points, bands at 4 k-points): 8 s on 4 vCPUs (AMD EPYC 9R45).", "Our DFT code, r²SCAN DFPT Γ-point phonons, permittivity and Born charges with their ground state (8 atoms, 48 k-points, further k-points of its own for the field's response): 2.2 min on 4 vCPUs (Intel Xeon Platinum 8488C).", "pydefect, finite-size charge corrections, 7 runs: 1 to 3 s each on 4 vCPUs (AMD EPYC), summing to 15 s.", "Its runs, timed or not, include those on the perfect crystal, and any on an element, but not those behind its hull of competing phases."]}}